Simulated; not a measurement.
{"formula": "Y2FeIrO7", "space_group": "Imma", "property": "magnetic ground state among collinear orders", "method": {"name": "r²SCAN+U (U = 2.5 eV on Fe)", "program": "dft", "known_error": "On oxides and halides with a U in our tests, it told rightly whether a magnet has a net moment or is an antiferromagnet in 158 of 184, missed measured ordered moments by 0.3 μB on average, and gave an order to 10 of 11 that really have none. Its competing phases and elements may have used one too. Put on one zero, their energies agreed within 0.13 meV per atom in nine of ten, but about one magnetic run in fifty ended in another state."}, "notes": ["The moments are spins alone, and a site's is that within a sphere whose radius is about 0.4 of its atom's shortest bond. That holds only a third to three quarters of a 4d or 5d ion's spin.", "A label such as O2 counts that element's sites, in the structure's order.", "The values with spin–orbit coupling rest on a further run, with no atom moved and the spins started along c. All the others leave it out.", "The polarisation is averaged over about 0.1 eV.", "The magnetic orders were compared without spin–orbit coupling, which is strong on Ir, and can change which is lowest."], "caution": "Some of these results are doubtful; see the notes after them.", "structure": {"cell": {"a": 7.151, "b": 7.187, "c": 10.158}, "sites": [["Y", "4a", 0, 0, 0], ["Y", "4c", 0.25, 0.25, 0.25], ["Fe", "4d", 0.25, 0.25, 0.75], ["Ir", "4b", 0, 0, 0.5], ["O", "4e", 0, 0.25, 0.126], ["O", "4e", 0, 0.25, 0.4158], ["O", "4e", 0, 0.25, 0.8377], ["O", "16j", 0.2041, 0.0351, 0.625]], "relaxed_in": "r²SCAN+U (U = 2.5 eV on Fe)", "starting_structure": "a guess, made by putting other elements into another crystal's structure, and relaxing or resizing it with learned potentials"}, "values": {"magnetic_order": "ferrimagnetic", "kind_of_order_is_decided_in_this_method": false, "net_moment_μB_per_formula_unit": 3.0, "magnetisation_T": 0.27, "site_moments_μB": {"Fe": 3.94, "Ir": -0.81, "O2": -0.07, "O3": 0.16, "O4": -0.04}, "spin_polarisation_at_fermi_level_percent": 100, "whole_band_gap_of_the_insulating_spin_eV": 1.99, "with_spin_orbit": {"sizes_of_spin_moments_μB": {"Fe": 3.93, "Ir": 0.73, "O": {"from": 0.0, "to": 0.15}}, "net_spin_moment_μB_per_formula_unit": 3.12}, "without_it_on_the_same_k_points": {"sizes_of_spin_moments_μB": {"Fe": 3.94, "Ir": 0.81, "O": {"from": 0.0, "to": 0.16}}, "net_spin_moment_μB_per_formula_unit": 3.0}, "list_of_orders": [{"order": "the ground state's order (spins opposed in none of the Fe–Fe pairs at 3.58 Å, all of the Fe–Ir pairs at 3.59 Å, none of the Ir–Ir pairs at 3.60 Å and none at 6.22 Å)", "energy_meV_per_magnetic_atom": -93}, {"order": "spins opposed in half of the Fe–Fe pairs at 3.58 Å, 3/4 of the Fe–Ir pairs at 3.59 Å, half of the Ir–Ir pairs at 3.60 Å and half at 6.22 Å", "energy_meV_per_magnetic_atom": -85}, {"order": "spins opposed in all of the Fe–Fe pairs at 3.58 Å, half of the Fe–Ir pairs at 3.59 Å, all of the Ir–Ir pairs at 3.60 Å and none at 6.22 Å", "energy_meV_per_magnetic_atom": -80}, {"order": "parallel spins", "energy_meV_per_magnetic_atom": 0}]}, "ground_state": {"method": "r²SCAN+U", "program": "dft", "energy_above_hull_meV_per_atom": 0}, "notes_on_the_results": {"notes": ["By their coarse meshes of k-points, the list's energies can be several meV off.", "The magnetic order is undecided, since the lowest states are too close to rank with confidence. One of them has opposed spins and no net moment, and the values are for another. Spins are opposed in all of the Fe–Ir pairs at 3.59 Å and in none of the Ir–Ir pairs at 3.59 Å.", "This is the lowest state found from 12 collinear starts. The list's distances and energies, per Fe or Ir atom, are from rougher runs with fewer k-points, on the structure relaxed from parallel spins. With the two compared states relaxed and with the full k-points, this state lies 97 meV per Fe or Ir atom below parallel spins. The list leaves out further states, from −76 up.", "The electrons with a U may settle in several states, and this is the lowest that a search found in this cell.", "It is a half-metal, with its gap in the minority spin.", "The crystal comes out as a metal with its U, which suits insulators: a U favours moments, and an order of charges or orbitals that would open a gap can be missed.", "Spin–orbit coupling takes the ground state's density of states at the Fermi level from 0.09 to 0.26 per eV per atom."]}}